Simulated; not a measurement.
{"formula": "Ba2AgSi3", "space_group": "Fddd", "property": "point defect", "of": {"defect": "As on Si's site", "site": ["Si", "16f", 0.125, 0.4653, 0.125]}, "method": {"name": "r²SCAN supercell at one k-point, searched from several starting structures in PBEsol, corrected for its size, and set against HSE06's band edges", "program": "VASP 6.6.1, with our DFT code for the band edges and the permittivity, and pydefect 0.10.1 for the correction", "known_error": "Twenty donors' levels were 0.15 eV from measured ones on average, but the seven deeper than 0.1 eV were 0.4 off and the worst 1.4; formation energies were 0.5 eV off for Schottky and Frenkel pairs, nearly all in halides, and a like calculation of neutral oxygen vacancies was 0.8 eV off; those tests had no host whose gap r²SCAN closes."}, "notes": ["Aligned by the mean electrostatic potential, HSE06's valence-band top lies 0.11 eV below r²SCAN's, and its conduction-band bottom 0.01 eV below r²SCAN's, whose gap is 0.07 eV with the supercell's settings. Unless it is said below, a deep level stays put while those edges move, so its depth changes by that edge's shift.", "Only the nearest neighbours are listed, so longer bonds may be left out.", "The remaining notes are on the crystal's structure and ground state.", "In an intermetallic compound, boride, carbide or silicide of a transition metal, the gap in r²SCAN can be too wide as well as too narrow."], "caution": "Some of these results are doubtful; see the notes after them.", "structure": {"origin_choice": 2, "cell": {"a": 8.615, "b": 14.934, "c": 19.893}, "sites": [["Ba", "16g", 0.125, 0.125, 0.0006], ["Ba", "16g", 0.125, 0.125, 0.5004], ["Ag", "16f", 0.125, 0.292, 0.125], ["Si", "16f", 0.125, 0.4653, 0.125], ["Si", "32h", 0.114, 0.2953, 0.878]], "relaxed_in": "r²SCAN", "starting_structure": "a measured one from the Crystallography Open Database"}, "values": {"host_band_gap_eV": 0.17, "stable_charges": [1, 0], "transition_levels": [{"charges": "+1/0", "above_valence_band_eV": 0.16, "below_conduction_band_eV": 0.01, "kind": "shallow donor"}], "formation_energy_with_fermi_level_at_valence_band_top_eV": {"+1": 0.31, "0": 0.47}, "formation_energy_with_fermi_level_in_mid_gap_eV": 0.4, "growth_for_these_energies": {"favours_the_defect": "most", "chemical_potentials_from_elements_at_0_K_eV": {"As": -1.26, "Si": 0.0}, "in_equilibrium_with": ["elemental Si", "solid BaAgAs from the Materials Project", "solid Ba₂SiAs₂ (structure by analogy)"]}}, "ground_state": {"method": "r²SCAN", "program": "our DFT code", "energy_above_hull_meV_per_atom": 0, "magnetic_order": "none"}, "notes_on_the_results": {"notes": ["Charges from +1 to −1 were calculated, in a supercell of 72 atoms whose images lie 12.4 Å apart. There, at one mean-value k-point, away from Γ, VASP relaxed eleven defect structures with PBEsol, and then, with r²SCAN, the best at each charge that the defect held. A relaxation stops, often at its first step in the second functional, once it is predicted to gain under 4 meV more in the first or 8 meV in the second, and that gain is counted. One that runs out of steps may have up to 50 meV left. The size correction (after Kumagai and Oba) uses a static permittivity of 27 to 41 by axis, from our DFT code's perturbation theory with r²SCAN. That functional gives this crystal a direct gap of only 0.11 eV, so the permittivity is a rough one, from a coarse k-mesh that avoids the points of high symmetry. Of two sites it is on the one that is lowest at a charge of +1, by 0.03 eV in PBEsol. Its other charges were started only there, and on another site its levels may differ.", "The level (+1/0) is shallow: no deeper state of its electron was found by a search that began in PBEsol, and a hydrogen-like model with a calculated band mass of 0.79 free-electron masses binds it by roughly 0.011 eV.", "At a charge of +1, it has 2 Si at 2.46 Å and 1 Ag at 2.73 Å, where Si had 2 Si at 2.38 Å and 1 Ag at 2.59 Å.", "At a charge of −1 the extra electrons spread widely from each of the search's usual starting structures that settled in PBEsol, whose conduction band lies too low. So four distorted starting structures were relaxed again at a k-point where that band lies 0.13 eV higher. None gave a settled structure with those electrons localised in the gap. A DX centre isn't ruled out.", "The remaining notes are on the crystal's structure and ground state.", "Learned potentials relaxed some other structures of this formula and put them higher, and DFT didn't calculate them, so one may still be lower."]}, "run_times": {"this_property": ["Our DFT code, r²SCAN single point (24 atoms, 3×3×3 k-mesh): 19 s on 4 vCPUs (AMD EPYC).", "Our DFT code, HSE06 single point with band energies, 3 runs (24 atoms, 45 k-points): from 5.8 min (bands at 2 k-points) to 7.0 min (bands at 4 k-points) on 32 vCPUs (AMD EPYC), summing to 19 min.", "Our DFT code, r²SCAN single point with band energies (24 atoms, 45 k-points, bands at 4 k-points): 13 s on 16 vCPUs (AMD EPYC).", "Our DFT code, r²SCAN DFPT permittivity and Born charges with their ground state (24 atoms, 3×3×3 k-mesh): 11 min on 16 vCPUs (AMD EPYC).", "Our DFT code, r²SCAN DFPT Γ-point phonons with their ground state (24 atoms, 3×3×3 k-mesh): 77 min on 16 vCPUs (AMD EPYC).", "pydefect, finite-size charge corrections, 10 runs: 2 to 4 s each on 4 vCPUs (Intel Xeon), summing to 30 s.", "Its runs, timed or not, include those on the perfect crystal, and any on an element, but not those behind its hull of competing phases."]}}